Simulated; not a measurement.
{"material": "Ir(001) on YOF(0001) (rhombohedral oxyfluoride structure)", "family": "metal films on oxides and halides", "design": {"metal": "Ir(001)", "substrate": "YOF(0001)"}, "interface": "Ir(001) on YOF(0001) (rhombohedral oxyfluoride structure)", "metal_structure": "fcc", "model": "A clean film on a clean face, at 0 K. It is strained to a common cell with at least six of its atoms to a layer, and never to a smaller one or a multiple of that, even where the two lattices match, so it usually meets the face at many different sites. The work of adhesion is the work to part them, or twice the metal's surface energy if that is less. The contact angle follows from it by the Young–Dupré equation.", "method": "r²SCAN+rVV10 with PAW at 450 eV, in the DFT code. The learned potential PET-MAD searched for the face's reconstruction and the film's placing, and DFT relaxed the lowest that it found, with the ceramic's lower half held and the film's outer layers rigid. There is no dipole correction. Each material's crystal and surface energy, and an insulator's band edges, were calculated once beforehand, and aren't among this design's timed runs.", "check_against_measurements": {"summary": "The work of adhesion was compared with published wetting, mostly read at second hand (Harding 1970, Ogino 1973, Li 1992, Gladkikh 2015, and others). Nearly all is of liquid drops, whose works were divided by 0.78, the median ratio of the liquids' measured tensions to the calculated surface energies. On 46 pairs, changes were 0.73 J/m² off, against 0.84 for predicting none, but changes of substrate alone were no better than predicting none, and Fe, Co and Ni on silica came out about 1 J/m² too low. So the least change is supported only for a change of metal. A single contact angle, fitted to all pairs, does better, at 0.60. Pairs that reacted in the laboratory were left out, though some are allowed here, such as Ti on MgO. The angle was not scored, and the height and the barrier are unchecked. Three pairs that were found later, on Y₂O₃ and BaTiO₃, were missed by 0.4 to 0.6 J/m², and leave those figures nearly as they are. Only 16 of the listed crystals were compared, so the rest are unchecked, as are films of Sb, Bi and compounds.", "properties": {"work of adhesion": {"bar": "missed, with an error in a change of 0.73 J/m² where at most 0.45 was allowed, and 73% of signs right where 80% were needed", "least_change_taken_as_resolved": "0.8 J/m²"}}, "failed": {"a work of adhesion's change between two substrates": "an error in a change of 0.68 J/m², against a bar of 0.45 and 0.60 for predicting no change"}}, "known_limit": "The work to part is the strained film's, while the metal's surface energy is the unstrained one. The contact angle, the cap on the work of adhesion and any interface energy therefore mix the two, and may be biased where the strain changes the film's area by over 5%, as it does in this cell. The size of that bias wasn't calculated.", "work_of_adhesion_J_per_m2": 0.55, "work_to_part_J_per_m2": 0.55, "work_to_part_before_sides_relax_J_per_m2": 0.59, "work_to_part_by_PET_MAD_J_per_m2": 0.1, "given_back_as_sides_relax_J_per_m2": {"film": 0.02, "ceramic": 0.03}, "contact_angle_degrees": 148, "metal_surface_energy_J_per_m2": 3.55, "ceramic_surface_energy_mean_of_both_faces_J_per_m2": 0.68, "first_layer_above_highest_ceramic_atom_angstrom": 2.41, "first_layer_to_nearest_ceramic_atom": {"Ir–F": {"least_angstrom": 2.35, "mean_angstrom": 2.96, "film_atoms": 15, "film_atoms_near_the_least": 2, "near_means_within_angstrom": 0.35}, "Ir–Y": {"least_angstrom": 3.67, "mean_angstrom": 3.88, "film_atoms": 15, "film_atoms_near_the_least": 14, "near_means_within_angstrom": 0.35}, "Ir–O": {"least_angstrom": 4.19, "mean_angstrom": 4.42, "film_atoms": 15, "film_atoms_near_the_least": 12, "near_means_within_angstrom": 0.35}}, "in_the_top_angstrom_of_a_cell_of_the_bare_face": "1 F", "area_angstrom2": 99.3, "film_principal_strains": [-0.0326, -0.0691], "angle_as_laid_between_film_shortest_in_plane_bond_and_face_shortest_repeat_degrees": 0.0, "k_mesh": [4, 2, 1], "electron_barrier_with_HSE06_edges_eV": 4.13, "ceramic_HSE06_gap_on_its_mesh_eV": 6.66, "barrier_range_over_the_middle_atoms_eV": 0.14, "barrier_definition": "The bulk's HSE06 conduction edge, lined up on the electrostatic potential at the slab's middle atoms, less the slab's r²SCAN+rVV10 Fermi level. The range is the span of those atoms' line-ups. That span is between single sites of a thin, relaxed slab, and isn't the mean's error. In 173 test designs the innermost atoms alone moved the mean by at most about 0.25 eV.", "bulk_HSE06_and_r2SCAN_edges_seconds_on_16_CPUs": 13, "crystals": ["YOF is indexed in R-3m, with a = 3.786 Å, c = 18.834 Å, as DFT relaxed it. It started from the Crystallography Open Database's entry 2106385, which PET-MAD relaxed first."], "structure_relaxed_by_PET_MAD": {"cell_angstrom": [[7.572, 0.0, 0.0], [0.0, 13.115, 0.0], [0.0, 0.0, 30.894]], "elements": ["F", "F", "F", "F", "F", "F", "F", "F", "Y", "Y", "Y", "Y", "Y", "Y", "Y", "Y", "O", "O", "O", "O", "O", "O", "O", "O", "O", "O", "O", "O", "O", "O", "O", "O", "Y", "Y", "Y", "Y", "Y", "Y", "Y", "Y", "F", "F", "F", "F", "F", "F", "F", "F", "F", "F", "F", "F", "F", "F", "F", "F", "Y", "Y", "Y", "Y", "Y", "Y", "Y", "Y", "O", "O", "O", "O", "O", "O", "O", "O", "O", "O", "O", "O", "O", "O", "O", "O", "Y", "Y", "Y", "Y", "Y", "Y", "Y", "Y", "F", "F", "F", "F", "F", "F", "F", "F", "Ir", "Ir", "Ir", "Ir", "Ir", "Ir", "Ir", "Ir", "Ir", "Ir", "Ir", "Ir", "Ir", "Ir", "Ir", "Ir", "Ir", "Ir", "Ir", "Ir", "Ir", "Ir", "Ir", "Ir", "Ir", "Ir", "Ir", "Ir", "Ir", "Ir", "Ir", "Ir", "Ir", "Ir", "Ir", "Ir", "Ir", "Ir", "Ir", "Ir", "Ir", "Ir", "Ir", "Ir", "Ir", "Ir", "Ir", "Ir", "Ir", "Ir", "Ir", "Ir", "Ir", "Ir", "Ir", "Ir", "Ir", "Ir", "Ir", "Ir"], "positions_angstrom": [[7.571, 6.556, 5.5], [1.892, 9.835, 5.5], [7.571, 13.114, 5.5], [1.892, 3.278, 5.5], [3.785, 6.556, 5.5], [5.678, 9.835, 5.5], [3.785, 13.114, 5.5], [5.678, 3.278, 5.5], [1.892, 7.649, 6.562], [3.786, 10.928, 6.562], [1.892, 1.092, 6.562], [3.786, 4.37, 6.562], [5.678, 7.649, 6.562], [7.572, 10.928, 6.562], [5.678, 1.092, 6.562], [7.572, 4.37, 6.562], [3.785, 8.742, 7.126], [5.678, 12.021, 7.126], [3.785, 2.185, 7.126], [5.678, 5.464, 7.126], [7.571, 8.742, 7.126], [1.892, 12.021, 7.126], [7.571, 2.185, 7.126], [1.892, 5.464, 7.126], [1.893, 7.65, 8.813], [3.786, 10.928, 8.813], [1.893, 1.092, 8.813], [3.786, 4.371, 8.813], [5.679, 7.65, 8.813], [7.572, 10.928, 8.813], [5.679, 1.092, 8.813], [7.572, 4.371, 8.813], [3.786, 8.743, 9.375], [5.679, 12.021, 9.375], [3.786, 2.185, 9.375], [5.679, 5.464, 9.375], [7.572, 8.743, 9.375], [1.893, 12.021, 9.375], [7.572, 2.185, 9.375], [1.893, 5.464, 9.375], [0.0, 6.558, 10.426], [1.893, 9.836, 10.426], [0.0, 0.0, 10.426], [1.893, 3.279, 10.426], [3.786, 6.558, 10.426], [5.679, 9.836, 10.426], [3.786, 0.0, 10.426], [5.679, 3.279, 10.426], [3.785, 8.746, 11.83], [5.68, 12.022, 11.831], [3.786, 2.189, 11.833], [5.678, 5.464, 11.83], [-0.001, 8.743, 11.829], [1.891, 12.022, 11.831], [-0.001, 2.186, 11.833], [1.892, 5.465, 11.83], [7.571, 6.558, 12.873], [1.893, 9.835, 12.878], [7.571, 13.113, 12.875], [1.893, 3.281, 12.878], [3.782, 6.56, 12.878], [5.674, 9.835, 12.874], [3.784, 13.114, 12.877], [5.675, 3.28, 12.877], [1.891, 7.651, 13.446], [3.783, 10.931, 13.445], [1.893, 1.094, 13.446], [3.784, 4.38, 13.449], [5.676, 7.648, 13.444], [7.571, 10.921, 13.447], [5.677, 1.09, 13.448], [7.57, 4.37, 13.45], [7.574, 6.564, 15.133], [1.903, 9.832, 15.15], [7.576, 13.106, 15.135], [1.9, 3.28, 15.142], [3.78, 6.573, 15.15], [5.666, 9.834, 15.139], [3.782, 13.107, 15.147], [5.669, 3.278, 15.136], [1.884, 7.646, 15.715], [3.785, 10.934, 15.715], [1.888, 1.096, 15.707], [3.784, 4.372, 15.715], [5.682, 7.647, 15.705], [7.567, 10.926, 15.706], [5.682, 1.094, 15.709], [7.566, 4.369, 15.709], [3.796, 8.757, 16.827], [5.698, 12.015, 16.763], [3.792, 2.17, 16.757], [5.685, 5.47, 16.726], [7.558, 8.749, 16.75], [1.873, 12.012, 16.783], [7.567, 2.188, 16.709], [1.877, 5.47, 16.752], [9.001, 14.318, 19.534], [9.002, 11.689, 19.513], [8.999, 9.067, 19.536], [9.0, 6.457, 19.524], [9.004, 16.933, 19.537], [6.476, 14.314, 19.529], [6.478, 11.69, 19.519], [6.48, 9.069, 19.53], [6.479, 6.45, 19.531], [6.48, 16.938, 19.535], [11.525, 14.306, 19.527], [11.525, 11.69, 19.532], [11.526, 9.073, 19.504], [11.525, 6.439, 19.537], [11.528, 16.948, 19.533], [10.262, 15.63, 21.48], [10.261, 13.008, 21.478], [10.262, 10.382, 21.474], [10.264, 7.761, 21.476], [10.262, 5.137, 21.478], [7.738, 15.632, 21.476], [7.738, 13.005, 21.478], [7.739, 10.392, 21.475], [7.739, 7.757, 21.476], [7.739, 5.136, 21.483], [5.214, 15.628, 21.481], [5.214, 13.01, 21.475], [5.212, 10.379, 21.472], [5.212, 7.762, 21.477], [5.215, 5.137, 21.478], [8.999, 14.319, 23.477], [8.999, 11.696, 23.477], [8.999, 9.073, 23.477], [8.999, 6.45, 23.477], [8.999, 16.942, 23.477], [6.475, 14.319, 23.477], [6.475, 11.696, 23.477], [6.475, 9.073, 23.477], [6.475, 6.45, 23.477], [6.475, 16.942, 23.477], [11.523, 14.319, 23.477], [11.523, 11.696, 23.477], [11.523, 9.073, 23.477], [11.523, 6.45, 23.477], [11.523, 16.942, 23.477], [10.261, 15.63, 25.394], [10.261, 13.007, 25.394], [10.261, 10.384, 25.394], [10.261, 7.761, 25.394], [10.261, 5.138, 25.394], [7.737, 15.63, 25.394], [7.737, 13.007, 25.394], [7.737, 10.384, 25.394], [7.737, 7.761, 25.394], [7.737, 5.138, 25.394], [5.213, 15.63, 25.394], [5.213, 13.007, 25.394], [5.213, 10.384, 25.394], [5.213, 7.761, 25.394], [5.213, 5.138, 25.394]]}, "structure_relaxed_by_DFT": {"cell_angstrom": [[7.572, 0.0, 0.0], [0.0, 13.115, 0.0], [0.0, 0.0, 30.894]], "elements": ["F", "F", "F", "F", "F", "F", "F", "F", "Y", "Y", "Y", "Y", "Y", "Y", "Y", "Y", "O", "O", "O", "O", "O", "O", "O", "O", "O", "O", "O", "O", "O", "O", "O", "O", "Y", "Y", "Y", "Y", "Y", "Y", "Y", "Y", "F", "F", "F", "F", "F", "F", "F", "F", "F", "F", "F", "F", "F", "F", "F", "F", "Y", "Y", "Y", "Y", "Y", "Y", "Y", "Y", "O", "O", "O", "O", "O", "O", "O", "O", "O", "O", "O", "O", "O", "O", "O", "O", "Y", "Y", "Y", "Y", "Y", "Y", "Y", "Y", "F", "F", "F", "F", "F", "F", "F", "F", "Ir", "Ir", "Ir", "Ir", "Ir", "Ir", "Ir", "Ir", "Ir", "Ir", "Ir", "Ir", "Ir", "Ir", "Ir", "Ir", "Ir", "Ir", "Ir", "Ir", "Ir", "Ir", "Ir", "Ir", "Ir", "Ir", "Ir", "Ir", "Ir", "Ir", "Ir", "Ir", "Ir", "Ir", "Ir", "Ir", "Ir", "Ir", "Ir", "Ir", "Ir", "Ir", "Ir", "Ir", "Ir", "Ir", "Ir", "Ir", "Ir", "Ir", "Ir", "Ir", "Ir", "Ir", "Ir", "Ir", "Ir", "Ir", "Ir", "Ir"], "positions_angstrom": [[7.571, 6.556, 5.5], [1.892, 9.835, 5.5], [7.571, 13.114, 5.5], [1.892, 3.278, 5.5], [3.785, 6.556, 5.5], [5.678, 9.835, 5.5], [3.785, 13.114, 5.5], [5.678, 3.278, 5.5], [1.892, 7.649, 6.562], [3.786, 10.928, 6.562], [1.892, 1.092, 6.562], [3.786, 4.37, 6.562], [5.678, 7.649, 6.562], [7.572, 10.928, 6.562], [5.678, 1.092, 6.562], [7.572, 4.37, 6.562], [3.785, 8.742, 7.126], [5.678, 12.021, 7.126], [3.785, 2.185, 7.126], [5.678, 5.464, 7.126], [7.571, 8.742, 7.126], [1.892, 12.021, 7.126], [7.571, 2.185, 7.126], [1.892, 5.464, 7.126], [1.893, 7.65, 8.813], [3.786, 10.928, 8.813], [1.893, 1.092, 8.813], [3.786, 4.371, 8.813], [5.679, 7.65, 8.813], [7.572, 10.928, 8.813], [5.679, 1.092, 8.813], [7.572, 4.371, 8.813], [3.786, 8.743, 9.375], [5.679, 12.021, 9.375], [3.786, 2.185, 9.375], [5.679, 5.464, 9.375], [7.572, 8.743, 9.375], [1.893, 12.021, 9.375], [7.572, 2.185, 9.375], [1.893, 5.464, 9.375], [0.0, 6.558, 10.426], [1.893, 9.836, 10.426], [0.0, 0.0, 10.426], [1.893, 3.279, 10.426], [3.786, 6.558, 10.426], [5.679, 9.836, 10.426], [3.786, 0.0, 10.426], [5.679, 3.279, 10.426], [3.786, 8.744, 11.792], [5.684, 12.02, 11.797], [3.788, 2.192, 11.801], [5.678, 5.463, 11.794], [0.0, 8.741, 11.79], [1.89, 12.022, 11.798], [-0.002, 2.182, 11.801], [1.893, 5.466, 11.794], [7.573, 6.558, 12.829], [1.9, 9.833, 12.84], [7.575, 13.111, 12.841], [1.898, 3.282, 12.844], [3.784, 6.566, 12.843], [5.675, 9.833, 12.834], [3.782, 13.111, 12.845], [5.674, 3.281, 12.843], [1.892, 7.655, 13.402], [3.786, 10.931, 13.4], [1.898, 1.096, 13.408], [3.785, 4.394, 13.414], [5.68, 7.648, 13.398], [7.575, 10.91, 13.407], [5.674, 1.084, 13.411], [7.573, 4.37, 13.404], [7.578, 6.571, 15.071], [1.925, 9.831, 15.108], [7.586, 13.094, 15.079], [1.909, 3.282, 15.093], [3.78, 6.603, 15.114], [5.652, 9.828, 15.088], [3.769, 13.089, 15.113], [5.663, 3.279, 15.081], [1.874, 7.645, 15.659], [3.795, 10.931, 15.664], [1.886, 1.103, 15.663], [3.79, 4.384, 15.668], [5.696, 7.644, 15.651], [7.568, 10.917, 15.646], [5.684, 1.092, 15.655], [7.569, 4.368, 15.649], [3.826, 8.797, 16.862], [5.726, 12.001, 16.675], [3.8, 2.154, 16.66], [5.706, 5.482, 16.609], [7.555, 8.763, 16.636], [1.83, 11.98, 16.774], [7.559, 2.174, 16.586], [1.863, 5.484, 16.641], [9.005, 14.33, 19.304], [9.003, 11.701, 19.218], [9.004, 9.067, 19.292], [9.001, 6.456, 19.273], [9.001, 16.937, 19.294], [6.475, 14.325, 19.294], [6.48, 11.7, 19.253], [6.475, 9.07, 19.275], [6.48, 6.452, 19.279], [6.478, 16.942, 19.294], [11.526, 14.319, 19.264], [11.526, 11.703, 19.305], [11.525, 9.078, 19.19], [11.526, 6.436, 19.299], [11.526, 16.954, 19.302], [10.264, 15.63, 21.232], [10.265, 13.008, 21.218], [10.265, 10.381, 21.202], [10.264, 7.766, 21.215], [10.265, 5.141, 21.231], [7.74, 15.635, 21.231], [7.741, 13.0, 21.216], [7.741, 10.399, 21.2], [7.74, 7.76, 21.215], [7.74, 5.139, 21.23], [5.216, 15.629, 21.231], [5.216, 13.012, 21.218], [5.214, 10.374, 21.201], [5.215, 7.768, 21.213], [5.216, 5.141, 21.231], [9.002, 14.32, 23.258], [9.002, 11.697, 23.258], [9.002, 9.074, 23.258], [9.002, 6.451, 23.258], [9.002, 16.943, 23.258], [6.478, 14.32, 23.258], [6.478, 11.697, 23.258], [6.478, 9.074, 23.258], [6.478, 6.451, 23.258], [6.478, 16.943, 23.258], [11.526, 14.32, 23.258], [11.526, 11.697, 23.258], [11.526, 9.074, 23.258], [11.526, 6.451, 23.258], [11.526, 16.943, 23.258], [10.264, 15.631, 25.175], [10.264, 13.008, 25.175], [10.264, 10.385, 25.175], [10.264, 7.762, 25.175], [10.264, 5.139, 25.175], [7.74, 15.631, 25.175], [7.74, 13.008, 25.175], [7.74, 10.385, 25.175], [7.74, 7.762, 25.175], [7.74, 5.139, 25.175], [5.216, 15.631, 25.175], [5.216, 13.008, 25.175], [5.216, 10.385, 25.175], [5.216, 7.762, 25.175], [5.216, 5.139, 25.175]]}, "run_times": ["search of a film's placings with PET-MAD (156 atoms): 139 s on 16 vCPUs (AMD EPYC).", "r²SCAN+rVV10 relaxation of a slab, 5 runs (60 to 156 atoms): 67 to 744 s each on 16 vCPUs (AMD EPYC, Intel Xeon).", "r²SCAN+rVV10 levels of a slab (156 atoms): 131 s on 16 vCPUs (AMD EPYC)."]}